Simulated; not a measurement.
{"formula": "MoN2F4", "space_group": "P-1", "property": "phonon spectrum", "method": {"name": "harmonic phonons by finite displacements in r²SCAN+U+rVV10", "program": "Our DFT code for the forces and phonopy 4.13 for the interpolation, with our own scripts for the force constants and sums", "known_error": "In our tests of r²SCAN, 11 of 136 crystals with a measured structure had an imaginary mode, and in 7 crystals whose lowest mode was at 20i to 73i cm⁻¹, VASP's lay within 9 cm⁻¹ of it."}, "notes": ["In its magnetic state the force constants repeat in a cell 2 times the primitive one, in which modes are counted.", "The LO–TO splitting is from Born charges and ε∞ found by perturbation theory in our DFT code with PBEsol+U, on the crystal as relaxed in PBEsol+U, with a U of 4.38 eV on Mo, so the longitudinal modes and the highest frequency are less sure than the rest.", "The modes are counted in a larger cell than the crystal's primitive one, and each wave holds several of the crystal's own. So Γ, the zone's boundary and a wave that doubles the cell are here the larger cell's, and no frequency counts as the crystal's value at one of those.", "A negative frequency is an imaginary one.", "Wavevectors q are in the reciprocal axes of the conventional cell.", "The remaining notes are on the crystal's structure and ground state.", "r²SCAN+U+rVV10 can choose the wrong magnetic order, or give one to a crystal that really has none."], "caution": "Some of these results are doubtful; see the notes after them.", "structure": {"cell": {"a": 3.276, "b": 4.461, "c": 8.276, "alpha": 114.96, "beta": 91.38, "gamma": 91.27}, "sites": [["Mo", "1a", 0, 0, 0], ["N", "2i", 0.5389, 0.1103, 0.4897], ["F", "2i", -0.0034, 0.7877, 0.1535], ["F", "2i", 0.4999, 0.7358, 0.8681]], "relaxed_in": "r²SCAN+U+rVV10 (U = 2.7 eV on Mo)", "starting_structure": "a calculated one from the Alexandria database"}, "values": {"has_imaginary_modes": null, "highest_frequency_cm-1": 2414, "dispersion_in_the_larger_cell_cm-1": {"(ζ, 0, 0)": {"ζ = 0": [0, 0, 0, 10, 18, 27, 30, 33, 49, 49, 52, 54, 78, 88, 92, 93, 98, 108, 111, 131, 152, 152, 204, 212, 267, 268, 272, 275, 390, 420, 420, 480, 485, 485, 503, 570, 647, 647, 668, 698, 2413, 2414], "ζ = 1/12*": [-11, 15, 21, 27, 30, 32, 42, 47, 57, 59, 65, 71, 89, 89, 93, 95, 108, 116, 118, 132, 153, 153, 210, 215, 265, 265, 271, 274, 404, 415, 438, 475, 487, 488, 504, 571, 646, 647, 666, 690, 2413, 2414], "ζ = 1/4*": [16, 17, 39, 39, 50, 53, 71, 79, 86, 88, 91, 92, 108, 108, 120, 123, 145, 146, 158, 158, 164, 165, 245, 246, 252, 253, 266, 267, 386, 387, 444, 444, 498, 498, 542, 565, 643, 644, 655, 662, 2413, 2413], "ζ = 1/2": [-11, -10, 56, 59, 81, 85, 92, 96, 107, 108, 117, 121, 121, 123, 128, 128, 139, 144, 192, 192, 196, 196, 219, 219, 258, 258, 328, 329, 361, 361, 382, 383, 517, 517, 529, 530, 638, 638, 643, 643, 2413, 2413]}, "(0, ζ, 0)": {"ζ = 0": [0, 0, 0, 10, 18, 27, 29, 33, 49, 49, 51, 52, 78, 85, 88, 93, 98, 108, 111, 114, 152, 152, 204, 212, 267, 268, 272, 275, 390, 391, 420, 420, 485, 485, 503, 525, 647, 647, 690, 698, 2413, 2414], "ζ = 5/24*": [-21, 24, 26, 29, 34, 36, 39, 51, 54, 56, 58, 60, 76, 83, 91, 92, 104, 107, 116, 118, 152, 153, 211, 215, 260, 260, 272, 275, 390, 390, 420, 420, 486, 486, 509, 518, 652, 653, 693, 709, 2413, 2413], "ζ = 1/4*": [-17, 24, 29, 30, 38, 40, 43, 55, 56, 59, 61, 64, 76, 82, 91, 92, 106, 107, 117, 119, 151, 152, 214, 217, 257, 257, 271, 274, 390, 390, 420, 420, 487, 487, 509, 516, 654, 655, 693, 708, 2413, 2413], "ζ = 1/2": [19, 21, 33, 36, 55, 58, 66, 66, 67, 68, 69, 74, 78, 79, 91, 94, 108, 112, 121, 124, 146, 148, 233, 234, 238, 239, 268, 268, 389, 389, 420, 420, 492, 493, 504, 505, 659, 660, 691, 702, 2413, 2413]}, "(0, 0, ζ)": {"ζ = 0": [0, 0, 0, 10, 18, 27, 29, 33, 45, 49, 49, 52, 69, 78, 88, 93, 98, 108, 110, 111, 152, 152, 204, 204, 267, 268, 275, 275, 390, 390, 420, 420, 485, 485, 504, 504, 647, 647, 691, 698, 2413, 2414], "ζ = 1/8*": [4, 6, 9, 12, 16, 28, 29, 30, 45, 47, 50, 51, 69, 74, 90, 92, 98, 106, 111, 111, 152, 152, 204, 204, 267, 268, 275, 275, 390, 390, 420, 420, 485, 485, 503, 503, 647, 647, 694, 698, 2413, 2413], "ζ = 1/4": [7, 7, 11, 13, 23, 23, 29, 29, 45, 46, 50, 51, 71, 71, 91, 92, 102, 102, 111, 111, 152, 152, 204, 204, 267, 267, 275, 275, 390, 390, 420, 420, 485, 485, 503, 503, 647, 647, 698, 698, 2413, 2413]}}, "density_of_states": {"bin_width_cm-1": 200, "percent_of_modes": [50, 21, 14, 10, 0, 0, 0, 0, 0, 0, 0, 0, 5], "percent_imaginary": 0.5}, "mean_frequency_cm-1": null, "zero_point_energy_meV_per_atom": null, "vibrational_entropy_J_per_K_mol_atoms": null, "isochoric_heat_capacity_J_per_K_mol_atoms": null}, "ground_state": {"method": "r²SCAN+U+rVV10", "program": "our DFT code", "energy_above_hull_meV_per_atom": 70, "magnetic_order": "antiferromagnetic"}, "notes_on_the_results": {"notes": ["The force constants are from frozen waves at 8 distinct wavevectors, on a superlattice that is at least 6 Å across. One more wave was calculated, where the interpolation was imaginary.", "It isn't settled whether any mode is imaginary. The lowest calculated mode is 11i cm⁻¹ at q = (1/2, 0, −1/4). That mode's stiffness is within the calculation's noise of zero. It has 100% of its kinetic energy on N, and moves the atoms mostly along b. N moves furthest.", "At Γ the optical modes are at 10, 18, 27, 29, 33, 39, 49, 49, 52, 65, 78, 88, 93, 98, 108, 109, 111, 152, 152, 203, 204, 267, 268, 272, 275, 390, 390, 420 (×2), 485, 485, 499, 503, 647 (×2), 667, 698, 2413 and 2414 cm⁻¹. That is without the field of a longitudinal wave, which raises no mode above the highest.", "On the zone's boundary, where a wave doubles the cell, the lowest mode at each point is 11i cm⁻¹ at q = (1/2, 0, −1/4), 11i cm⁻¹ at q = (1/2, 0, 0), 7 cm⁻¹ at q = (0, 0, 1/4), 19 cm⁻¹ at q = (0, 1/2, −1/2), 20 cm⁻¹ at q = (0, 1/2, −1/4), 60 cm⁻¹ at q = (1/2, −1/2, 1/2) and 65 cm⁻¹ at q = (1/2, −1/2, 1/4).", "The sums over the modes don't count as values, since they need every mode to be real, which is in doubt. With every imaginary mode, which is 0.5% of all, taken as a real one of the same size, the sums over the zone give a mean frequency of 352 cm⁻¹, a zero-point energy of 65.4 meV per atom, and at 298 K an entropy of 30.4 and a heat capacity of 20.2 J/(K·mol of atoms). The lowest gap in the spectrum runs from 329 to 355 cm⁻¹.", "The forces are those of its calculated antiferromagnetic order at 0 K.", "The dispersion's lines are in the reciprocal axes of the conventional cell, and run from Γ up to the wave that doubles the cell in which modes are counted, so each point also has the modes that are folded onto it. A point with * is interpolated, which is least sure for the lowest branches, and can make a real mode imaginary. At ζ = 0 the longitudinal modes have their shift for that direction. On a superlattice under 10 Å across, a low mode with * can be off by half or more, as one was in our test of HfVGe. A mode with * that lies below the lowest calculated one may be the interpolation's own error. Here the interpolation may well make the lowest modes too soft.", "The remaining notes are on the crystal's structure and ground state.", "A U works against bonds between atoms of Mo or W, and favours moments in their place. In this crystal, atoms of Mo or W have moments, and their polyhedra share edges or faces. Not all such neighbours really bond. But if these do, their moments, their couplings and the gap may be false, and a form with shorter bonds may be more stable.", "The gap in r²SCAN+U+rVV10 may be too narrow, but a U on Mo or W can also open a gap in a crystal that is really a metal."]}, "run_times": {"this_property": ["Our DFT code, r²SCAN+U+rVV10 single point, 213 runs (spin-polarised): from 23 s (28 atoms, 64 k-points) to 5.1 min (168 atoms, 12 k-points) on 16 vCPUs, summing to 4.6 h.", "Our DFT code, PBEsol+U single point, 2 runs (28 atoms, 24 k-points, spin-polarised): 8 to 10 s each on 16 vCPUs (AMD EPYC).", "Our DFT code, PBEsol+U search for the lowest filling of the orbitals (28 atoms, 10 k-points, spin-polarised, light settings): 2.3 min on 4 vCPUs (AMD EPYC).", "Our DFT code, PBEsol+U relaxation, 3 runs (28 atoms, spin-polarised): from 10 s (20 k-points, 2 steps) to 75 s (24 k-points, 25 steps) on 16 vCPUs (AMD EPYC), summing to 1.9 min.", "Our DFT code, PBEsol+U single point with band energies, 2 runs (28 atoms, 84 k-points, spin-polarised): 28 s (bands at 37 k-points) and 40 s (bands at 70 k-points) on 16 vCPUs (AMD EPYC).", "Our DFT code, PBEsol+U DFPT permittivity and Born charges with their ground state (28 atoms, 28 k-points, further k-points of its own for the field's response, spin-polarised): 1.8 min on 16 vCPUs (AMD EPYC).", "phonopy, phonon spectrum and thermal properties from given force constants (14 atoms): 8 s on 4 vCPUs (AMD EPYC).", "phonopy, phonon density of states from given force constants (14 atoms): 4 s on 4 vCPUs (AMD EPYC).", "phonopy, phonon dispersion from given force constants (14 atoms): 2 s on 4 vCPUs (AMD EPYC).", "Together these used 75 vCPU-hours."]}}